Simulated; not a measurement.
{"formula": "Sr5As3", "space_group": "P6_3/mcm", "property": "band gap", "method": {"name": "HSE06, without phonons or spin–orbit coupling", "program": "our DFT code", "known_error": "We have no test on such magnets, and in our tests on 44 magnetic insulators of 3d metals HSE06 missed the measured gap by 0.7 eV on average."}, "notes": ["Whether the gap is direct is judged in the zone of the magnetic cell, which is twice as large as the crystal's primitive cell and folds its bands.", "The remaining notes are on the crystal's structure and ground state.", "r²SCAN+rVV10 can choose the wrong magnetic order, or give one to a crystal that really has none."], "structure": {"cell": {"a": 8.974, "c": 7.185}, "sites": [["Sr", "4d", "1/3", "2/3", 0], ["Sr", "6g", 0.2552, 0, 0.25], ["As", "6g", 0.6092, 0, 0.25]], "relaxed_in": "r²SCAN+rVV10", "starting_structure": "a calculated one from the Materials Project"}, "values": {"band_gap_eV": 0.75, "gap_type": "indirect", "least_direct_gap_eV": 0.98}, "ground_state": {"method": "r²SCAN+rVV10", "program": "our DFT code", "energy_above_hull_meV_per_atom": 0, "band_gap_eV": 0.58, "magnetic_order": "antiferromagnetic", "kind_of_order_is_decided_in_this_method": false}, "notes_on_the_results": {"notes": ["The remaining notes are on the crystal's structure and ground state.", "An estimate puts this formula's other structure higher. It rests on a stored DFT result in ABINIT's r²SCAN, shifted by a fit to the scale of our DFT code's r²SCAN+rVV10. Only the shift depends on a structure that a learned potential relaxed.", "Each spin is spread over several atoms or lies between them. The spin density's absolute value adds up to 0.87 μB per formula unit, and the moments within atomic spheres, without their signs, to 0.10. The state that counts as parallel spins has a net moment of 0.98 μB per formula unit.", "In a separate calculation, with parallel spins, its atoms moved to a distorted structure that may lie as low as this state or lower, so the crystal may distort."]}, "run_times": {"this_property": ["Our DFT code, HSE06 single point with band energies (32 atoms, 2×2×2 k-mesh, bands at 2 k-points, spin-polarised): 2.2 min on 32 vCPUs (Intel Xeon)."]}}